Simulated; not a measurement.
{"material": "P6₃/mcm Ti₅Si₃(10-10) on Fd-3m PrPt₂(100)", "family": "joints between two conductors", "design": {"substrate": "PrPt2", "film": "Ti5Si3", "fit": 1}, "method": "One abrupt interface between two stoichiometric slabs in vacuum, at 0 K, with the film strained to the substrate. Indices are on the axes of each space group's standard setting. Each crystal was relaxed beforehand in r²SCAN+rVV10 in VASP. The learned potential PET-MAD ranked its faces and endings, and with D3 chose the arrangement, and but for magnetic metals and some other magnets set the film's thinning and inner displacements and each slab's far face, which DFT holds as they are. r²SCAN+rVV10 in our DFT code (PAW, 480 eV, dipole correction) relaxed up to 6 Å on each side of the interface, and the same atoms of each slab alone, for up to three pairs of endings. The values are those of the pair with the highest work of separation less the cost of its two cuts, which is the potential's less what the bare slabs gain in DFT.", "check_against_measurements": {"summary": "The works were compared with published values for 30 pairs. The 6 pairs of solid elements, whose values rest on estimated surface energies, were 0.27 J/m² off (root mean square), but the 24 of a metal on a carbide, nitride or boride, mostly measured as liquid drops and then raised by 28% (the median by which the solid metals' calculated surface energies exceed their liquids' measured surface tensions), were 1.3 J/m² too high on average, and their differences hardly beat predicting none (1.15 against 1.26 J/m²). The work functions of 41 faces, nearly all of elements, were 0.31 eV off, and 0.11 eV too low on average. Works between other compounds, and the distance, are unchecked. About a fifth of the library was added after this comparison: most of its magnets, ordered alloys and semimetals, every crystal of over 24 atoms, and those with Pr, Nd or a noble gas.", "properties": {"work of separation": {"bar": "missed, with an error in a change of 1.18 J/m², against a bar of 0.45 and 1.44 for predicting no change", "least_change_taken_as_resolved": "1.45 J/m²"}, "contact potential": {"bar": "missed, with an error in a change of 0.41 eV, against a bar of 0.30 and 0.82 for predicting no change", "least_change_taken_as_resolved": "0.45 eV"}}}, "warnings": ["The 4f electrons of Pr are held in the core, as for a trivalent atom, by pslibrary's PAW files with an added f projector that was set by agreement with VASP.", "Nothing tests how far the two crystals would react in time, or whether this interface could be grown. Other faces, endings or oxygen contents can give very different values."], "substrate": {"formula": "PrPt2", "space_group": "Fd-3m", "lattice_lengths_A": [7.769, 7.769, 7.769], "face": "(100)", "cells_in_the_ending": 1, "outer_planes_before_relaxing": "Pt₂, Pr at 1.0 Å, Pt₂ at 1.9 Å, Pr at 2.9 Å", "on_the_relaxed_bare_face": "each element's outermost atom lies at a depth of 0.0 Å for Pt and 0.5 Å for Pr", "bare_work_function_eV": 4.22}, "film": {"formula": "Ti5Si3", "space_group": "P6_3/mcm", "lattice_lengths_A": [7.44, 7.44, 5.104], "face": "(10-10)", "cells_in_the_ending": 1, "outer_planes_before_relaxing": "Ti₂, Ti₂ at 0.5 Å, Si₂ at 0.9 Å, Si₂ at 2.3 Å", "on_the_relaxed_bare_face": "each element's outermost atom lies at a depth of 0.0 Å for Ti and 0.3 Å for Si", "note": "The lattice lengths are the unstrained crystal's, and the bare levels the strained film's.", "bare_work_function_eV": 3.71}, "fit": "3 cells of Ti₅Si₃(10-10) on 4 of PrPt₂(100), with [1-210] along [001], in 120.7 Å² and 168 atoms; the film is strained by +4.4% and +1.5% in the plane and −1.9% along its normal", "values": {"work_of_separation_J_per_m2": 3.51, "shortest_distance_across_A": 2.42, "contact_potential_eV": -0.51}, "standard_errors": {}, "definitions": {"work_of_separation_J_per_m2": "The energy to part the interface into two relaxed slabs, with the film still strained.", "shortest_distance_across_A": "The shortest distance between an atom of the substrate and one of the film.", "contact_potential_eV": "The film's work function less the substrate's, on the bare faces that join."}, "search": ["the learned potential PET-MAD, with D3's dispersion, relaxed 72 placings of 9 pairs of endings, and has a work of separation of 3.57 J/m² for this one", "PrPt₂ ends, before relaxing and in one cell of its face, in Pt₂, Pr at 1.0 Å, Pt₂ at 1.9 Å, Pr at 2.9 Å", "Ti₅Si₃ ends, before relaxing and in one cell of its face, in Ti₂, Ti₂ at 0.5 Å, Si₂ at 0.9 Å, Si₂ at 2.3 Å", "the potential has no spin, and was given La in place of Pr"], "other_endings": ["in the same DFT with Ti₅Si₃ ending in Si₂, Ti₂ at 0.4 Å, Ti₂ at 0.9 Å, Ti₂Si₂ at 2.5 Å, which ranks 0.32 J/m² behind: contact potential +0.46 eV and work of separation 3.29 J/m², with a bare work function of 4.68 eV for Ti₅Si₃ and Si–Pt nearest across (its joined cell's furthest atom, of Pr, moved 0.54 Å)", "in the same DFT with PrPt₂ ending in Pr, Pt₂ at 1.0 Å, Pr at 1.9 Å, Pt₂ at 2.9 Å, which ranks 0.44 J/m² behind: contact potential +0.65 eV and work of separation 2.98 J/m², with a bare work function of 3.06 eV for PrPt₂ and Si–Pt nearest across (its joined cell's furthest atom, of Pr, moved 2.61 Å; less sure, for a rearranged joined cell, a rearranged bare slab, the start of a reaction or of mixing and a slab that may have changed form)"], "bonding": "shortest distance across 2.42 Å (Ti–Pt, the film's atom first); contacts within 1.17 times their covalent radii and 0.7 Å of both atoms' shortest: Ti–Pt 14.9 per nm² at 2.42–2.94 Å, Si–Pt 4.1 per nm² at 2.42–2.76 Å, Ti–Pr 3.3 per nm² at 3.06–3.60 Å, Si–Pr 1.7 per nm² at 3.13–3.16 Å", "structure": {"cell_A": [[5.493, 5.493, 0.0], [-10.987, 10.987, 0.0], [0.0, 0.0, 38.4]], "symbols": "Pr Pt Pt Pr Pt Pt Pr Pt Pt Pr Pt Pt Pr Pt Pt Pr Pt Pt Pr Pt Pt Pr Pt Pt Pr Pt Pt Pr Pt Pt Pr Pt Pt Pr Pt Pt Pr Pt Pt Pr Pt Pt Pr Pt Pt Pr Pt Pt Pr Pt Pt Pr Pt Pt Pr Pt Pt Pr Pt Pt Pr Pt Pt Pr Pt Pt Pr Pt Pt Pr Pt Pt Ti Ti Si Si Ti Ti Ti Ti Si Si Si Si Ti Ti Ti Ti Ti Ti Si Si Ti Ti Ti Ti Si Si Si Si Ti Ti Ti Ti Ti Ti Si Si Ti Ti Ti Ti Si Si Si Si Ti Ti Ti Ti Ti Ti Si Si Ti Ti Ti Ti Si Si Si Si Ti Ti Ti Ti Ti Ti Si Si Ti Ti Ti Ti Si Si Si Si Ti Ti Ti Ti Ti Ti Si Si Ti Ti Ti Ti Si Si Si Si Ti Ti Ti Ti", "substrate_atoms": 72, "positions_from_the_learned_potential_A": [[-2.75, 8.25, 7.56], [-1.32, 5.49, 8.52], [-4.17, 5.5, 8.52], [-5.5, 8.24, 9.48], [-2.75, 6.88, 10.4], [-2.75, 9.6, 10.4], [-5.49, 5.5, 11.43], [-4.12, 8.24, 12.39], [-1.37, 8.24, 12.39], [-2.73, 5.56, 13.44], [-5.42, 9.59, 14.26], [-5.52, 6.86, 14.34], [-2.74, 8.23, 15.54], [-1.4, 5.6, 16.47], [-4.17, 5.46, 16.26], [-5.73, 8.08, 17.23], [-3.39, 6.8, 18.59], [-3.16, 9.66, 18.2], [-8.25, 8.25, 7.56], [-1.32, 10.98, 8.52], [-4.17, 10.99, 8.52], [-5.5, 13.74, 9.48], [-2.75, 12.37, 10.4], [-8.25, 9.6, 10.4], [-5.49, 10.99, 11.43], [-4.12, 13.73, 12.39], [-6.86, 8.24, 12.39], [-2.73, 10.92, 13.41], [-5.45, 15.12, 14.36], [-5.57, 12.36, 14.28], [-2.83, 13.68, 15.29], [-1.43, 10.91, 16.33], [-4.18, 11.1, 16.16], [-5.23, 14.3, 17.47], [-2.93, 12.31, 18.32], [-8.0, 9.82, 18.48], [2.74, 2.76, 7.56], [-6.81, 10.98, 8.52], [-9.67, 10.99, 8.52], [-0.0, 2.75, 9.48], [-8.24, 12.37, 10.4], [2.74, 4.11, 10.4], [0.0, 0.0, 11.43], [1.38, 2.75, 12.39], [-6.86, 13.73, 12.39], [-8.27, 10.99, 13.4], [-0.06, 4.14, 14.4], [0.03, 1.41, 14.33], [-8.19, 13.75, 15.42], [-6.88, 10.75, 16.11], [-9.54, 11.21, 16.35], [-0.03, 2.95, 17.61], [-7.45, 12.43, 18.04], [3.05, 4.12, 18.32], [-2.75, 2.76, 7.56], [4.17, 5.49, 8.52], [1.32, 5.5, 8.52], [-0.0, 8.24, 9.48], [2.75, 6.88, 10.4], [-2.75, 4.11, 10.4], [0.0, 5.5, 11.43], [1.38, 8.24, 12.39], [-1.37, 2.75, 12.39], [2.73, 5.5, 13.42], [-0.03, 9.6, 14.35], [0.01, 6.88, 14.41], [-2.77, 2.78, 15.36], [4.14, 5.59, 16.2], [1.38, 5.45, 16.37], [0.04, 8.07, 17.66], [2.89, 6.82, 18.23], [-2.89, 4.12, 18.23], [0.86, 7.92, 30.82], [-0.58, 2.81, 30.82], [-2.82, 4.23, 30.83], [3.11, 6.5, 30.84], [-1.44, 5.61, 29.26], [1.74, 5.12, 29.26], [-0.77, 0.79, 28.74], [-2.6, 2.62, 28.74], [-0.02, 3.37, 28.43], [0.31, 7.36, 28.43], [-2.43, 4.62, 27.03], [2.72, 6.11, 27.03], [1.98, 3.53, 26.7], [0.15, 5.37, 26.7], [-1.02, 2.37, 26.13], [1.32, 8.36, 26.13], [-2.07, 4.98, 24.59], [2.38, 5.75, 24.58], [-0.14, 6.89, 24.59], [0.46, 3.83, 24.58], [1.3, 8.36, 23.04], [-1.04, 2.38, 23.05], [1.99, 3.55, 22.43], [0.14, 5.36, 22.46], [2.74, 6.13, 22.14], [-2.46, 4.63, 22.16], [0.26, 7.4, 20.74], [-0.04, 3.33, 20.73], [4.65, 6.25, 20.31], [-2.63, 2.65, 20.43], [1.6, 5.22, 19.99], [-1.44, 5.59, 19.94], [-2.8, 11.58, 30.82], [-4.24, 6.48, 30.82], [-6.48, 7.89, 30.83], [-0.55, 10.16, 30.84], [-5.1, 9.27, 29.26], [-1.93, 8.78, 29.26], [-4.43, 4.45, 28.74], [-6.26, 6.28, 28.74], [-3.68, 7.03, 28.43], [-3.35, 11.03, 28.43], [-6.09, 8.28, 27.03], [-0.94, 9.77, 27.03], [-1.69, 7.2, 26.7], [-3.51, 9.03, 26.7], [-4.68, 6.03, 26.13], [-2.34, 12.03, 26.13], [-5.74, 8.64, 24.58], [-1.3, 9.42, 24.59], [-3.83, 10.57, 24.58], [-3.23, 7.49, 24.6], [-2.37, 12.01, 23.0], [-4.71, 5.97, 23.12], [-1.69, 7.19, 22.51], [-3.51, 9.03, 22.47], [-0.92, 9.79, 22.14], [-6.06, 8.19, 22.14], [-3.3, 11.0, 20.64], [-3.77, 6.98, 20.93], [-4.41, 4.47, 20.39], [-0.78, 11.72, 20.29], [-1.98, 8.65, 20.1], [-5.04, 9.21, 20.03], [-6.46, 15.24, 30.82], [-7.9, 10.14, 30.82], [-10.14, 11.56, 30.83], [-4.22, 13.83, 30.84], [-8.76, 12.93, 29.26], [-5.59, 12.45, 29.26], [-8.09, 8.11, 28.74], [-9.92, 9.94, 28.74], [-7.34, 10.69, 28.43], [-7.01, 14.69, 28.43], [-9.75, 11.95, 27.03], [-4.6, 13.43, 27.03], [-5.35, 10.86, 26.7], [-7.18, 12.69, 26.7], [-8.35, 9.69, 26.13], [-6.01, 15.69, 26.13], [-9.4, 12.29, 24.58], [-4.96, 13.08, 24.57], [-7.47, 14.21, 24.56], [-6.88, 11.16, 24.55], [-6.02, 15.68, 22.99], [-8.35, 9.68, 23.0], [-5.34, 10.84, 22.39], [-7.19, 12.68, 22.38], [-4.61, 13.44, 22.12], [-9.82, 11.96, 22.13], [-6.92, 14.65, 20.61], [-7.34, 10.67, 20.69], [-8.06, 8.1, 20.46], [-9.89, 9.97, 20.5], [-5.54, 12.37, 19.9], [-8.83, 12.97, 19.99]], "relaxed_positions_A": [[-2.75, 8.25, 7.56], [-1.32, 5.49, 8.52], [-4.17, 5.5, 8.52], [-5.5, 8.24, 9.48], [-2.75, 6.88, 10.4], [-2.75, 9.6, 10.4], [-5.49, 5.5, 11.43], [-4.12, 8.24, 12.39], [-1.37, 8.24, 12.39], [-2.74, 5.56, 13.44], [-5.4, 9.61, 14.23], [-5.52, 6.87, 14.31], [-2.73, 8.24, 15.53], [-1.37, 5.56, 16.42], [-4.16, 5.47, 16.21], [-5.73, 8.12, 17.19], [-3.31, 6.81, 18.48], [-3.12, 9.74, 18.2], [-8.25, 8.25, 7.56], [-1.32, 10.98, 8.52], [-4.17, 10.99, 8.52], [-5.5, 13.74, 9.48], [-2.75, 12.37, 10.4], [-8.25, 9.6, 10.4], [-5.49, 10.99, 11.43], [-4.12, 13.73, 12.39], [-6.86, 8.24, 12.39], [-2.72, 10.92, 13.4], [-5.46, 15.12, 14.33], [-5.58, 12.36, 14.27], [-2.8, 13.71, 15.22], [-1.41, 10.92, 16.28], [-4.16, 11.1, 16.11], [-5.24, 14.14, 17.37], [-2.86, 12.34, 18.22], [-8.04, 9.84, 18.45], [2.74, 2.76, 7.56], [-6.81, 10.98, 8.52], [-9.67, 10.99, 8.52], [-0.0, 2.75, 9.48], [-8.24, 12.37, 10.4], [2.74, 4.11, 10.4], [0.0, 0.0, 11.43], [1.38, 2.75, 12.39], [-6.86, 13.73, 12.39], [-8.26, 11.01, 13.38], [-0.05, 4.14, 14.37], [0.04, 1.41, 14.31], [-8.21, 13.8, 15.36], [-6.86, 10.77, 16.07], [-9.54, 11.15, 16.29], [0.01, 2.92, 17.58], [-7.61, 12.44, 17.93], [3.05, 4.17, 18.25], [-2.75, 2.76, 7.56], [4.17, 5.49, 8.52], [1.32, 5.5, 8.52], [-0.0, 8.24, 9.48], [2.75, 6.88, 10.4], [-2.75, 4.11, 10.4], [0.0, 5.5, 11.43], [1.38, 8.24, 12.39], [-1.37, 2.75, 12.39], [2.74, 5.51, 13.4], [-0.02, 9.6, 14.32], [-0.0, 6.88, 14.38], [-2.75, 2.78, 15.3], [4.17, 5.59, 16.17], [1.4, 5.48, 16.3], [0.05, 8.06, 17.6], [2.89, 6.85, 18.16], [-2.88, 4.1, 18.16], [0.85, 7.9, 30.81], [-0.59, 2.8, 30.81], [-2.83, 4.21, 30.83], [3.1, 6.49, 30.83], [-1.45, 5.59, 29.26], [1.73, 5.1, 29.26], [-0.78, 0.77, 28.74], [-2.61, 2.6, 28.74], [-0.03, 3.35, 28.43], [0.31, 7.35, 28.42], [-2.44, 4.61, 27.03], [2.71, 6.09, 27.03], [1.97, 3.52, 26.7], [0.14, 5.35, 26.69], [-1.03, 2.35, 26.13], [1.31, 8.35, 26.13], [-2.06, 4.97, 24.57], [2.35, 5.72, 24.56], [-0.14, 6.89, 24.58], [0.44, 3.8, 24.56], [1.29, 8.35, 23.0], [-1.03, 2.37, 23.01], [1.97, 3.53, 22.41], [0.13, 5.35, 22.43], [2.74, 6.13, 22.12], [-2.48, 4.63, 22.11], [0.25, 7.41, 20.69], [-0.03, 3.31, 20.69], [4.61, 6.25, 20.25], [-2.62, 2.65, 20.37], [1.62, 5.23, 19.97], [-1.44, 5.55, 19.9], [-2.81, 11.57, 30.81], [-4.25, 6.46, 30.81], [-6.49, 7.88, 30.83], [-0.56, 10.15, 30.83], [-5.11, 9.25, 29.26], [-1.94, 8.77, 29.26], [-4.44, 4.43, 28.74], [-6.27, 6.26, 28.74], [-3.69, 7.01, 28.43], [-3.36, 11.01, 28.42], [-6.1, 8.27, 27.03], [-0.95, 9.75, 27.03], [-1.69, 7.18, 26.7], [-3.52, 9.01, 26.69], [-4.69, 6.01, 26.13], [-2.35, 12.01, 26.13], [-5.75, 8.62, 24.56], [-1.31, 9.4, 24.56], [-3.83, 10.56, 24.56], [-3.24, 7.48, 24.58], [-2.38, 11.99, 22.96], [-4.72, 5.98, 23.06], [-1.68, 7.18, 22.49], [-3.53, 9.01, 22.43], [-0.92, 9.79, 22.09], [-6.1, 8.19, 22.11], [-3.33, 10.99, 20.58], [-3.75, 6.96, 20.86], [-4.4, 4.48, 20.3], [-0.8, 11.75, 20.22], [-1.98, 8.65, 20.05], [-5.04, 9.17, 19.98], [-6.47, 15.23, 30.81], [-7.91, 10.12, 30.81], [-10.15, 11.54, 30.83], [-4.22, 13.81, 30.83], [-8.77, 12.91, 29.26], [-5.6, 12.43, 29.26], [-8.1, 8.09, 28.74], [-9.93, 9.93, 28.74], [-7.35, 10.67, 28.43], [-7.02, 14.67, 28.42], [-9.76, 11.93, 27.03], [-4.61, 13.42, 27.03], [-5.36, 10.84, 26.7], [-7.19, 12.67, 26.69], [-8.36, 9.68, 26.13], [-6.01, 15.67, 26.13], [-9.4, 12.29, 24.55], [-4.98, 13.04, 24.55], [-7.48, 14.2, 24.55], [-6.9, 11.14, 24.54], [-6.05, 15.66, 22.96], [-8.37, 9.66, 22.99], [-5.35, 10.82, 22.36], [-7.2, 12.67, 22.34], [-4.62, 13.42, 22.1], [-9.84, 11.91, 22.09], [-6.95, 14.64, 20.54], [-7.38, 10.63, 20.68], [-8.1, 8.07, 20.41], [-9.93, 9.9, 20.38], [-5.63, 12.35, 19.88], [-8.81, 12.94, 19.97]], "largest_force_eV_per_A": 0.039}, "run_times": ["structure search with the learned potential PET-MAD and D3 (168 atoms): 505 s on 16 vCPUs (AMD EPYC).", "r²SCAN+rVV10 relaxation of a slab in our DFT code, 7 runs (72 to 168 atoms): 175 to 945 s each on 16 vCPUs (Intel Xeon).", "r²SCAN+rVV10 single point of a slab in our DFT code, 7 runs (72 to 168 atoms): 80 to 554 s each on 16 vCPUs (Intel Xeon)."]}